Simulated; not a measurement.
{"formula": "Rb2KMn3Br9", "space_group": "R-3m", "property": "orbital make-up of the electronic states", "method": {"name": "r²SCAN+U+rVV10 (U = 1.7 eV on Mn), with Löwdin's projections of the states", "program": "our DFT code", "known_error": "In our tests on eleven compounds of Cr to Ni, VASP's U, which acts on other orbitals than our DFT code's, gave the d states 1 to 9 points more of the valence edge, in one made the lowest empty state another band's, and moved the d states' centre up by up to 0.4 eV and the anion's p down by up to 0.6 in the five where those were compared, while another choice of orbitals often changes a share by 10 to 60% of itself."}, "notes": ["Our DFT code projects the states on free atoms' orbitals, made orthogonal by Löwdin's method, and our own script averages over energy, so counts and shares are approximate.", "A shell's centre is the mean energy of the middle 80% of its filled states, over all its element's atoms, and its marks are the means around their 10% and 90% points. Its count includes its share of the bonds, so a formally empty shell has one too.", "Energies are from the valence-band top, and states are counted down to −12 eV, or −17 for Rb 4p, K 3p and Br 4p. A shell may have gaps between its marks, so its centre is a mean and needn't be a level. Weight in a distant band can pull a mark far out, and the centre too.", "The U lowers the filled states of the shell that it acts on and raises the empty ones, so these figures depend on its size.", "The shares of the highest filled and the lowest empty state are means over any states that are degenerate with them. Those within 0.3 eV can differ, since a flatter band nearby can outweigh that state.", "The rest of the states lies in shells that aren't named, such as most elements' outer s, or in no orbital, as between the atoms. At the lowest empty state it is so large that the named shells are a poor description. Most metals' empty p shells aren't projected on, so their neighbours' counts and shares take in part of that weight.", "These states are calculated without spin–orbit coupling, which would split Br 4p and Rb 4p.", "The remaining notes are on the crystal's structure and ground state.", "In our tests on five chlorides and bromides, the gap in r²SCAN with a U was up to 1.5 eV too narrow.", "r²SCAN+U+rVV10 can choose the wrong magnetic order, or give one to a crystal that really has none."], "values": {"filled_shells": {"Rb 4p": {"electrons_per_atom": 6.0, "centre_eV": -9.84, "lower_mark_eV": -9.9, "upper_mark_eV": -9.8}, "K 3p": {"electrons_per_atom": 6.0, "centre_eV": -13.04, "lower_mark_eV": -13.1, "upper_mark_eV": -13.0}, "Mn 3d": {"electrons_per_atom": 5.2, "centre_eV": -3.19, "lower_mark_eV": -4.1, "upper_mark_eV": -1.0}, "Br 4p": {"electrons_per_atom": 5.7, "centre_eV": -1.91, "lower_mark_eV": -3.8, "upper_mark_eV": -0.6}}, "shares_within_0.3_eV_of_the_valence_band_top_percent": {"Br 4p": 76, "Mn 3d": 23, "the rest": 1}, "shares_within_0.3_eV_of_the_conduction_band_bottom_percent": {"Mn 3d": 85, "Br 4p": 4, "the rest": 11}, "shares_of_the_highest_filled_state_percent": {"Br 4p": 78, "Mn 3d": 22, "the rest": 1}, "shares_of_the_lowest_empty_state_percent": {"Mn 3d": 44, "Br 4p": 9, "the rest": 47}}, "structure": {"cell": {"a": 7.448, "c": 28.423}, "sites": [["Rb", "6c", 0, 0, 0.2245], ["K", "3a", 0, 0, 0], ["Mn", "3b", 0, 0, 0.5], ["Mn", "6c", 0, 0, 0.3878], ["Br", "9e", 0.5, 0, 0], ["Br", "18h", 0.1666, 0.8334, 0.5563]], "relaxed_in": "r²SCAN+U+rVV10 (U = 1.7 eV on Mn)", "starting_structure": "a calculated one, made by putting other elements into a structure from the Materials Project or the Crystallography Open Database and relaxing it with the learned potential PET-OMat"}, "ground_state": {"method": "r²SCAN+U+rVV10", "program": "our DFT code", "energy_above_hull_meV_per_atom": 22, "magnetic_order": "antiferromagnetic"}, "notes_on_the_results": {"notes": ["The highest energy at which Rb 4p holds most of the states is −9.77 eV, and the next band begins 4.95 eV above that. The highest energy at which K 3p holds most of the states is −13.02 eV, and the next band begins 3.10 eV above that."]}, "run_times": {"this_property": ["Our DFT code, r²SCAN+U+rVV10 single point with density of states (30 atoms, 4×4×4 k-mesh, 9×9×9 k-mesh for the density of states, spin-polarised): 3.9 min on 16 vCPUs (Intel Xeon)."]}}